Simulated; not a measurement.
{"formula": "C7H7NO", "space_group": "P2_1/c", "property": "refractive index and optical absorption", "method": {"name": "r²SCAN+rVV10 by independent particles, moved to HSE06's gap, without excitons, local fields, phonons or spin–orbit coupling", "program": "dft", "known_error": "In our tests on three crystals of molecules or rare-gas atoms the refractive index was 6 to 9% too high, partly because their relaxed cells are denser than the measured ones."}, "notes": ["Local fields, which are strong in a molecule or a molecular ion, would lower the index most along its bonds, and can halve the birefringence, though they hardly changed a carbonate's.", "The onsets rest on HSE06's gap, which is too narrow in such crystals, and leave out excitons, which lower a real edge and so take back much of that error, or reverse it. In our two tests, that gap lay 0.3 and 0.4 eV above the measured edge of absorption.", "Coordinates of k are in the reciprocal axes of the conventional cell.", "The remaining notes are on the crystal's structure and ground state.", "In a crystal of molecules, the gap in r²SCAN+rVV10 was typically 35 to 45% narrower than by G₀W₀ in our tests."], "structure": {"cell": {"a": 7.158, "b": 12.808, "c": 6.5, "beta": 109.97}, "sites": [["C", "4e", 0.089, 0.0703, 0.234], ["C", "4e", 0.12, 0.1476, 0.4249], ["C", "4e", 0.1987, 0.525, 0.844], ["C", "4e", 0.2508, 0.6237, 0.8048], ["C", "4e", 0.2475, 0.0923, 0.6299], ["C", "4e", 0.3733, 0.6659, 0.0116], ["C", "4e", 0.3924, 0.5926, 0.1716], ["H", "4e", -0.0195, 0.1701, 0.4465], ["H", "4e", 0.0686, 0.554, 0.3505], ["H", "4e", 0.149, 0.1005, 0.1119], ["H", "4e", 0.1941, 0.2198, 0.4056], ["H", "4e", 0.2098, 0.6629, 0.6491], ["H", "4e", 0.4423, 0.7421, 0.0386], ["H", "4e", 0.4734, 0.5919, 0.3453], ["O", "4e", 0.308, 0.124, 0.8171], ["N", "4e", 0.2848, 0.507, 0.0667]], "relaxed_in": "r²SCAN+rVV10", "starting_structure": "a measured one from the Crystallography Open Database"}, "values": {"refractive_index_at_long_wavelengths": 1.75, "electronic_permittivity": 3.07, "refractive_index_at_589_nm": 1.79, "refractive_index_at_589_nm_by_polarisation": {"at 5° from a": 1.61, "nearly perpendicular to the ab plane": 1.86, "along b": 1.88}, "birefringence_at_long_wavelengths": 0.244, "birefringence_at_589_nm": 0.27, "abbe_number": 26, "onset_of_direct_absorption_at_1_per_μm_eV": 4.03, "onset_above_band_gap_eV": 0.17, "onset_of_direct_absorption_at_10_per_μm_eV": 4.52, "direct_absorption_at_589_nm_per_μm": 0, "efficiency_of_an_ideal_solar_cell_0.5_μm_thick_by_direct_absorption_percent": 0.0}, "ground_state": {"method": "r²SCAN+rVV10", "program": "dft", "energy_above_hull_meV_per_atom": 192, "magnetic_order": "none"}, "notes_on_the_results": {"notes": ["Every transition is moved up by 0.84 eV, which makes the least direct gap 3.89 eV, as in HSE06. The band gap in HSE06 is 3.86 eV, and without phonons nothing is absorbed between the two.", "The transition across r²SCAN+rVV10's least direct gap, at the zone-boundary point k = (0.5, 0, 0), is forbidden or nearly so: its Kane energy 2|p|²/m is under 0.01 eV. The first transition at that point whose mean Kane energy is 1 eV or more lies 1.63 eV higher.", "Some polarisation reaches 1 per μm at 3.97 eV, and at 4.49 eV all of them do, a spread of 0.52 eV. The first polarisation lies at 37° from a and the last along b, 90° apart.", "Up to 11 eV, the mean ε₂, smoothed by 0.1 eV, has 5 peaks, of which the lowest in energy and the most prominent are 1.3 at 4.6 eV, 6.0 at 5.7 eV, 2.4 at 6.6 eV and 2.4 at 7.5 eV.", "The remaining notes are on the crystal's structure and ground state.", "Its volume ends 6% smaller than in the measured structure from which it began. The calculation leaves out thermal and zero-point expansion."]}, "run_times": {"this_property": ["HSE06 single point with band energies (64 atoms, 12 k-points, bands at 7 k-points): 25 s on 16 vCPUs (AMD EPYC).", "r²SCAN+rVV10 single point with independent-particle optics (64 atoms, 40 k-points, 236 bands, k·p interpolation between the k-points): 48 s on 16 vCPUs (AMD EPYC).", "r²SCAN+rVV10 single point with independent-particle optics (64 atoms, 40 k-points, 1 k-point for the optics, 87 empty bands): 25 s on 16 vCPUs (AMD EPYC).", "Together these used 26 vCPU-minutes."]}}